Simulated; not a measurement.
{"material": "amorphous Ti₃₇Si₃₃Nb₃₀ oxide", "nominal_atomic_percent": {"Nb": 9.52, "O": 68.25, "Si": 10.48, "Ti": 11.75}, "how_its_cells_were_made": "The learned potential PET-MAD-S 1.6 cooled 6 melts of about 102 atoms (starting temperature 3900 to 4200 K) at 86 to 92 K/ps, with its pressure corrected to DFT's, to 45% of their starting temperature, and then to 300 K in a few ps. VASP, in r²SCAN+rVV10 without spin, then relaxed each glass's atoms and volume at 0 K. Springs kept the hot anions from pairing. So fast a quench leaves more disorder than a real glass has, and the composition may really crystallise or unmix.", "cell": "Number 1 of 6. One cell's values scatter about the glass's.", "atoms_in_the_cell": {"Nb": 10, "O": 69, "Si": 10, "Ti": 12}, "structure": {"method": "A learned potential's quench, last relaxed in r²SCAN+rVV10 by our DFT code.", "cubic_cell_side_angstrom": 11.128, "positions_angstrom": {"Nb": [[6.29, 4.8, 0.73], [9.79, 1.62, 0.9], [10.25, 9.19, 0.37], [3.57, 6.93, 0.32], [7.97, 7.72, 2.26], [1.06, 5.01, 9.3], [2.5, 8.99, 3.26], [8.27, 8.7, 5.62], [0.08, 5.92, 3.62], [5.25, 8.32, 9.36]], "O": [[5.57, 0.63, 1.31], [3.14, 1.68, 0.54], [8.32, 9.76, 10.91], [2.8, 0.07, 7.07], [8.54, 6.95, 6.26], [4.01, 2.5, 6.92], [2.24, 1.59, 3.22], [10.11, 2.84, 5.71], [7.44, 4.83, 10.34], [2.35, 5.45, 10.69], [9.75, 9.45, 4.75], [6.15, 2.43, 5.44], [9.3, 3.28, 0.32], [5.1, 4.75, 6.14], [9.11, 6.9, 0.72], [2.53, 3.82, 1.98], [1.18, 6.78, 8.63], [7.48, 7.93, 4.0], [0.41, 8.17, 6.25], [5.41, 7.07, 10.97], [6.76, 9.97, 5.63], [0.62, 1.87, 0.09], [6.8, 1.22, 10.41], [3.85, 9.28, 4.5], [6.62, 8.92, 1.66], [9.38, 5.16, 8.03], [0.39, 7.69, 0.62], [8.03, 1.03, 5.92], [4.51, 9.12, 7.74], [4.81, 6.52, 8.48], [7.06, 8.25, 8.9], [2.15, 3.25, 9.69], [6.42, 3.26, 1.72], [6.99, 5.99, 1.92], [10.65, 5.46, 10.38], [1.13, 9.8, 4.29], [9.04, 9.26, 7.21], [10.7, 5.52, 5.71], [1.25, 4.03, 4.22], [8.12, 4.48, 5.74], [9.49, 0.94, 10.23], [4.88, 3.17, 10.65], [9.32, 9.05, 2.07], [6.25, 0.54, 3.85], [0.96, 0.93, 8.71], [0.2, 10.79, 6.52], [4.36, 0.91, 9.02], [5.21, 0.28, 6.46], [8.24, 2.5, 3.46], [2.85, 6.71, 6.26], [0.07, 10.68, 0.8], [2.41, 10.35, 2.02], [8.25, 2.7, 8.77], [5.5, 9.9, 10.46], [8.16, 0.65, 1.54], [1.38, 2.05, 6.37], [1.32, 7.25, 3.65], [7.87, 11.09, 8.47], [3.81, 3.33, 4.37], [1.27, 4.66, 7.36], [10.2, 8.94, 9.61], [4.38, 5.1, 0.92], [10.92, 3.34, 9.15], [5.66, 7.64, 5.92], [9.65, 6.7, 3.42], [11.01, 1.56, 2.33], [3.28, 7.71, 1.98], [0.07, 5.34, 1.8], [3.3, 8.18, 10.18]], "Si": [[8.09, 1.22, 9.43], [6.52, 0.65, 5.47], [0.84, 2.2, 9.67], [1.29, 0.64, 7.15], [0.08, 9.55, 5.49], [10.61, 6.33, 0.65], [2.49, 3.17, 3.45], [4.77, 3.25, 5.69], [4.1, 0.97, 7.45], [9.13, 5.49, 6.47]], "Ti": [[4.62, 6.37, 6.74], [8.32, 2.71, 5.22], [6.74, 10.38, 0.6], [8.97, 4.15, 9.59], [1.56, 0.9, 1.64], [1.17, 6.64, 6.83], [4.99, 9.31, 6.0], [3.21, 3.61, 0.27], [4.91, 1.35, 10.74], [0.55, 3.55, 5.94], [6.88, 1.59, 2.5], [8.53, 9.42, 8.95]]}}, "density": {"method": "The volume that VASP's r²SCAN+rVV10 gave after the learned potential's quench.", "known_error": "It was 4% from the measured density (root mean square) in 45 oxide glasses and dense films.", "g_per_cm3": 3.48}, "thermal_conductivity": {"method": "Calculated by the harmonic theory of Allen and Feldman, in r²SCAN+rVV10 without spin, by our plane-wave PAW DFT code. That relaxed the cell's atoms again at its volume, to 0.003 eV/Å, and found its force constants by perturbation theory, at 500 eV and Γ. They were interpolated to 4×4×4 wavevectors, with the long-ranged forces of the Born charges. A mode's diffusivity sums its couplings to the others by the heat flux, and we gave that sum's delta function a Gaussian's standard deviation of 1.2 meV, which is four spacings of the lower half of the modes. The modes have Bose–Einstein statistics, and the structure is frozen at every temperature. Anharmonicity, the long free paths of sound waves, any electrons' heat and a film's interfaces are left out.", "known_error": "It usually reads low, and it failed its check on films. For about 55 bulk oxide glasses at room temperature, it gave a median 0.8 of the measured value, and 0.65 to 1.1 for eight in ten. About a quarter of those were measured as diffusivities, which we multiplied by our own heat capacities. For 19 oxide and nitride films the median was 0.8 too, but that range was 0.5 to 1.6, and it predicted the changes between one laboratory's films no better than assuming none. In–Zn and In–Ga–Zn oxides read 0.45 to 0.75, and no oxide of Hf or Zr could be checked. Other temperatures are nearly unchecked, and the cold values can be much lower still, as Si₃N₄'s was at 100 K.", "cautions": ["Some of these results are doubtful; see the notes after them."], "at_300_k_w_per_m_k": 0.814, "along_x_y_and_z_at_300_k_w_per_m_k": [0.757, 0.84, 0.845], "by_temperature_w_per_m_k": {"100 K": 0.423, "150 K": 0.573, "200 K": 0.678, "250 K": 0.756, "300 K": 0.814, "400 K": 0.891, "500 K": 0.938, "600 K": 0.967}, "notes_on_the_results": {"cautions": ["In this cell, some interpolated modes away from Γ are imaginary, and are left out."]}}, "dielectric_response": {"method": "Perturbation theory in r²SCAN+rVV10 by our DFT code, on a shifted 2×2×2 mesh, with the ions' part from the harmonic modes at Γ. One soft mode can dominate that part in a cell.", "known_error": "These weren't themselves checked against measurements. In 356 oxide cells both constants were a median 2% above those of a method in VASP, whose static constant erred by about 25% against measured oxides. That one was 1.6 to 1.8 times too high for five of nine films with much La or Zr, and only 0.4 to 0.6 of the four highest measured constants, those of Nb₂O₅, SrTa₂O₆, LaLuO₃ and a bismuth borate.", "electronic_dielectric_constant": 3.87, "static_dielectric_constant": 15.1, "mean_born_charges_e": {"Nb": 5.79, "O": -2.23, "Si": 3.84, "Ti": 4.79}}, "run_times": ["r²SCAN+rVV10 relaxation, perturbation theory with a field and Allen–Feldman sums in our DFT code (101 atoms): 591 s on 16 vCPUs (AMD EPYC)."]}